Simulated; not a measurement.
{"formula": "HfRhIrIn", "space_group": "F-43m", "property": "Bader charges", "method": {"name": "r²SCAN, with Bader's analysis of the density", "program": "our DFT code", "known_error": "In our tests on over 100 crystals, our DFT code's and VASP's mean charges of an element differed by 0.01 e in the median, and by about 0.3 e at most, in perchlorates, where our DFT code's match a calculation with all the electrons."}, "notes": ["A Bader charge is not an oxidation state: in a salt it's usually smaller, and in an alloy it also counts how the atoms share the space.", "Our own script averages the atoms' charges, and gives any maximum of the density on a bond between two like atoms of a non-metal or metalloid to those atoms.", "Electrons between the atoms, as in an electride, count as an atom's unless the density has a maximum there.", "The values leave out spin–orbit coupling."], "caution": "The crystal's structure or ground state is in some doubt; see the notes after the results.", "structure": {"cell": {"a": 6.46}, "sites": [["Hf", "4a", 0, 0, 0], ["Rh", "4c", 0.25, 0.25, 0.25], ["Ir", "4d", 0.75, 0.75, 0.75], ["In", "4b", 0.5, 0.5, 0.5]], "relaxed_in": "r²SCAN", "starting_structure": "a calculated one from the Alexandria database"}, "values": {"mean_charges_e": {"Hf": 1.79, "Rh": -0.88, "Ir": -1.52, "In": 0.61}, "mean_basin_volumes_Å3": {"Hf": 12.4, "Rh": 18.3, "Ir": 21.9, "In": 14.8}}, "ground_state": {"method": "r²SCAN", "program": "our DFT code", "energy_above_hull_meV_per_atom": 38, "magnetic_order": "ferromagnetic", "kind_of_order_is_decided_in_this_method": false}, "notes_on_the_results": {"notes": ["The remaining notes are on the crystal's structure and ground state.", "The crystal lies 38 meV per atom above another structure of this formula, one from OQMD in space group I-4m2.", "The magnetic order is undecided, since the lowest states are too close to rank with confidence. DFT often gives a metal weak moments that the real one lacks, so this one's may not be real."]}, "run_times": {"this_property": ["Our DFT code, r²SCAN single point with Bader charges (4 atoms, 15×15×15 k-mesh, spin-polarised): 2.0 min on 4 vCPUs (Intel Xeon)."]}}